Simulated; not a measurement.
{"formula": "GdYPt4Sn2", "space_group": "P-6m2", "property": "Bader charges", "method": {"name": "r²SCAN, with Bader's analysis of the density", "program": "our DFT code", "known_error": "In our tests on over 100 crystals, our DFT code's and VASP's mean charges of an element differed by 0.01 e in the median, and by about 0.3 e at most, in perchlorates, where our DFT code's match a calculation with all the electrons."}, "notes": ["A Bader charge is not an oxidation state: in a salt it's usually smaller, and in an alloy it also counts how the atoms share the space.", "Our own script averages the atoms' charges, and gives any maximum of the density on a bond between two like atoms of a non-metal or metalloid to those atoms.", "Electrons between the atoms, as in an electride, count as an atom's unless the density has a maximum there.", "The values leave out spin–orbit coupling.", "The remaining notes are on the crystal's structure and ground state.", "r²SCAN can choose the wrong magnetic order in a metal."], "caution": "The crystal's structure or ground state is in some doubt; see the notes after the results.", "structure": {"cell": {"a": 4.536, "c": 9.121}, "sites": [["Gd", "1a", 0, 0, 0], ["Y", "1d", "1/3", "2/3", 0.5], ["Pt", "2g", 0, 0, 0.3393], ["Pt", "2h", "1/3", "2/3", 0.163], ["Sn", "2i", "2/3", "1/3", 0.2516]], "relaxed_in": "r²SCAN", "starting_structure": "a calculated one from the Open Quantum Materials Database"}, "values": {"mean_charges_e": {"Gd": 1.71, "Y": 1.84, "Pt": -1.2, "Sn": 0.62}, "mean_basin_volumes_Å3": {"Gd": 16.3, "Y": 14.4, "Pt": 23.3, "Sn": 19.3}}, "ground_state": {"method": "r²SCAN", "program": "our DFT code", "energy_above_hull_meV_per_atom": 1, "magnetic_order": "antiferromagnetic", "kind_of_order_is_decided_in_this_method": false}, "notes_on_the_results": {"notes": ["The remaining notes are on the crystal's structure and ground state.", "The magnetic order is undecided, since the lowest states are too close to rank with confidence."]}, "run_times": {"this_property": ["Our DFT code, r²SCAN single point with Bader charges (16 atoms, 432 k-points, spin-polarised): 3.6 min on 16 vCPUs (Intel Xeon)."]}}